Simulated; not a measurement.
{"material": "AuPb₂ on Si(001)", "family": "metallic compounds on silicon and germanium", "design": {"semiconductor": "Si", "face": "(001)", "contact": "AuPb2"}, "name": "AuPb₂ on Si(001)", "semiconductor": "Si", "semiconductor_face": "(001)", "contact": "AuPb2", "contact_structure": "relaxed from COD 9009123", "contact_space_group": "I4/mcm", "spin": "none, so any magnetic order is left out", "terminating_element": null, "segregated_element": null, "method": "Periodic cells of alternating semiconductor and contact, each with two interfaces and its own orientation of the contact, which takes the strain. The learned potential PET-MAD chose each cell's endings and arrangement. Our DFT code then relaxed all but the semiconductor's middle in r²SCAN (PAW, 480 eV). A barrier joins r²SCAN's Fermi level to the bulk's HSE06 band edges through the electrostatic potential in that middle, with spin–orbit coupling in the valence edge. It and the interface energy are means of the cell's two interfaces. The interface energy is against the bulk semiconductor and the strained contact, whose strain energy is the learned potential's, at the chemical potentials given, which are in the middle of any range that is left free, and against the pure element for any added atoms. That with no reservoir has each cell at the potentials that favour it least, of those that the two crystals allow. A relaxation has settled once its forces are under 0.12 eV/Å and the next step promises under 0.03 eV, or once they are under 0.35 eV/Å and two steps have gained under 0.03 eV.", "check_against_measurements": {"summary": "This method failed its comparison with measurements on such contacts. Against published barriers of 12 compound contacts on Si and Ge, half of them sputtered nitrides and most with one reading, it was 0.30 eV off (root mean square). The difference between two contacts was 0.36 eV off, which is worse than the 0.26 eV of predicting none, and had the right sign in only 7 of 18 pairs that differ by 0.2 eV or more. Three of the nitrides, including the worst miss, had an amorphous layer at the interface, which the calculation lacks, but it fails without them too. SiGe and interface energies are unchecked. So these values are this method's, and aren't known to be a real contact's.", "properties": {}}, "notes": ["every interface is clean and at 0 K; the search lets the outer 3 to 4 Å of each crystal mix, which for a reactive metal can take up most or all of the contact, as that may be only 11 Å thick", "the search is short and can miss the lowest arrangement, and the barriers have no image lowering or band bending", "the k-mesh is shifted to leave out the zone's centre, so states at a band's very edge aren't sampled; a negative barrier means that the Fermi level lies in the band, and its size is rough", "VASP supplied the band edges' small steps from the k-mesh to the true extrema, and the spin–orbit shift"], "electron_barrier_eV": 0.66, "hole_barrier_eV": 0.46, "hse06_band_gap_eV": 1.12, "interface_energy_J_per_m2": 0.62, "interface_energy_with_no_reservoir_J_per_m2": 0.69, "values_are": "means over the cells", "cells_without_a_result": 0, "barrier_standard_error_eV": 0.08, "barrier_standard_error_is": "from the 0.14 eV by which such a contact's cells usually scatter", "chemical_potentials_against_the_elements_eV": {"Si": 0.0, "Au": -0.12, "Pb": -0.06}, "cells": [{"contact_face": "(100)", "contact_strains_percent": [4.0, 0.3], "area_angstrom2": 88.8, "formula": "Au22Pb32Si96", "electron_barrier_eV": 0.75, "hole_barrier_eV": 0.37, "interface_energy_J_per_m2": 0.61, "k_mesh": [4, 2, 1], "largest_force_eV_per_angstrom": 0.078, "relaxation_settled": true, "thickest_mixed_layer_angstrom": 0.0, "contact_atoms": 54, "contact_atoms_over_3.6_angstrom_from_the_semiconductors": 38, "structure_from_the_learned_potential": {"lattice_angstrom": [[7.693, 0.0, 0.0], [0.0, 11.539, 0.0], [-0.005, -0.983, 37.999]], "species": ["Pb", "Pb", "Pb", "Pb", "Pb", "Pb", "Pb", "Pb", "Au", "Au", "Au", "Au", "Au", "Si", "Si", "Si", "Si", "Si", "Si", "Si", "Si", "Si", "Si", "Si", "Si", "Si", "Si", "Si", "Si", "Si", "Si", "Si", "Si", "Si", "Si", "Si", "Si", "Si", "Si", "Si", "Si", "Si", "Si", "Si", "Si", "Si", "Si", "Si", "Si", "Si", "Si", "Si", "Si", "Si", "Si", "Si", "Si", "Si", "Si", "Si", "Si", "Si", "Si", "Si", "Si", "Si", "Si", "Si", "Si", "Si", "Si", "Si", "Si", "Si", "Si", "Si", "Si", "Si", "Si", "Si", "Si", "Si", "Si", "Si", "Si", "Si", "Si", "Si", "Si", "Si", "Si", "Si", "Si", "Si", "Si", "Si", "Si", "Si", "Si", "Si", "Si", "Si", "Si", "Si", "Si", "Si", "Si", "Si", "Si", "Au", "Au", "Au", "Au", "Au", "Pb", "Pb", "Pb", "Pb", "Pb", "Pb", "Pb", "Pb", "Au", "Au", "Au", "Au", "Pb", "Pb", "Pb", "Pb", "Pb", "Pb", "Pb", "Pb", "Au", "Au", "Au", "Au", "Pb", "Pb", "Pb", "Pb", "Pb", "Pb", "Pb", "Pb", "Au", "Au", "Au", "Au"], "cartesian_positions_angstrom": [[2.452, 3.805, -14.446], [5.121, 6.95, -14.323], [5.008, 1.112, -14.33], [2.527, 9.692, -14.134], [6.002, 4.023, -13.108], [1.52, 6.58, -13.002], [6.26, 9.835, -12.901], [1.212, 1.134, -12.886], [3.836, 11.481, -11.826], [4.015, 7.809, -11.691], [3.361, 3.799, -11.597], [0.357, 3.525, -11.239], [7.655, 8.035, -11.11], [3.844, 5.81, -10.319], [3.815, 1.814, -10.285], [0.054, 5.741, -10.267], [3.84, 9.698, -10.193], [7.711, 1.282, -10.128], [7.668, 10.279, -10.086], [5.779, 5.765, -8.943], [5.746, 1.848, -8.906], [1.917, 9.697, -8.839], [1.957, 5.791, -8.879], [1.937, 1.834, -8.839], [5.755, 9.705, -8.812], [5.785, 3.827, -7.563], [5.783, 7.696, -7.539], [1.93, 3.832, -7.534], [1.912, 7.72, -7.518], [5.724, 0.029, -7.41], [1.954, 11.538, -7.392], [3.845, 0.004, -6.052], [3.859, 3.833, -6.16], [3.85, 7.702, -6.153], [-0.009, 0.004, -6.104], [0.005, 3.843, -6.154], [-0.002, 7.693, -6.138], [3.846, 1.923, -4.76], [3.846, 5.77, -4.76], [3.846, 9.616, -4.76], [0.0, 1.923, -4.76], [0.0, 5.77, -4.76], [0.0, 9.616, -4.76], [5.77, 9.616, -3.4], [5.77, 1.923, -3.4], [5.77, 5.77, -3.4], [1.923, 9.616, -3.4], [1.923, 1.923, -3.4], [1.923, 5.77, -3.4], [5.77, 11.539, -2.04], [5.77, 3.846, -2.04], [5.77, 7.693, -2.04], [1.923, 11.539, -2.04], [1.923, 3.846, -2.04], [1.923, 7.693, -2.04], [0.0, 7.693, -0.68], [0.0, 0.0, -0.68], [0.0, 3.846, -0.68], [3.846, 7.693, -0.68], [3.846, 0.0, -0.68], [3.846, 3.846, -0.68], [0.0, 9.616, 0.68], [0.0, 1.923, 0.68], [0.0, 5.77, 0.68], [3.846, 9.616, 0.68], [3.846, 1.923, 0.68], [3.846, 5.77, 0.68], [1.923, 5.77, 2.04], [1.923, 9.616, 2.04], [1.923, 1.923, 2.04], [5.77, 5.77, 2.04], [5.77, 9.616, 2.04], [5.77, 1.923, 2.04], [1.923, 7.693, 3.4], [1.923, 11.539, 3.4], [1.923, 3.846, 3.4], [5.77, 7.693, 3.4], [5.77, 11.539, 3.4], [5.77, 3.846, 3.4], [3.846, 3.846, 4.76], [3.846, 7.693, 4.76], [3.846, 0.0, 4.76], [0.0, 3.846, 4.76], [0.0, 7.693, 4.76], [0.0, 0.0, 4.76], [3.859, 5.755, 6.161], [3.849, 9.624, 6.154], [3.839, 1.926, 6.05], [7.692, 5.765, 6.155], [7.686, 9.615, 6.137], [7.679, 1.926, 6.103], [1.949, 1.914, 7.392], [5.717, 1.944, 7.409], [1.908, 9.635, 7.514], [1.926, 5.746, 7.531], [5.78, 9.61, 7.541], [5.782, 5.742, 7.568], [5.75, 0.08, 8.81], [1.929, 3.747, 8.839], [1.952, 7.704, 8.875], [1.907, 0.071, 8.837], [5.74, 3.76, 8.905], [5.775, 7.679, 8.944], [7.66, 0.65, 10.084], [7.701, 3.194, 10.126], [3.833, 0.071, 10.187], [0.05, 7.653, 10.263], [3.808, 3.726, 10.283], [3.838, 7.724, 10.316], [7.652, 9.948, 11.11], [0.361, 5.439, 11.238], [3.35, 5.712, 11.594], [3.995, 9.725, 11.688], [3.843, 1.851, 11.821], [1.213, 3.034, 12.874], [6.248, 0.192, 12.902], [1.509, 8.463, 12.988], [5.991, 5.9, 13.1], [2.518, 0.039, 14.131], [5.107, 8.836, 14.312], [5.0, 2.995, 14.338], [2.45, 5.7, 14.447], [7.646, 10.202, 15.276], [7.546, 4.414, 15.349], [7.607, 1.534, 15.298], [7.607, 7.325, 15.34], [4.938, 0.109, 16.476], [4.994, 5.891, 16.603], [2.497, 2.901, 16.522], [2.572, 8.756, 16.509], [6.329, 2.969, 17.856], [6.371, 8.78, 17.848], [1.11, 0.054, 17.817], [1.116, 5.859, 17.86], [3.705, 1.514, 18.997], [3.729, 7.334, 19.034], [3.691, 4.426, 18.97], [3.739, 10.191, 18.983], [1.118, 2.971, 20.131], [1.118, 8.715, 20.182], [6.343, 5.902, 20.158], [6.353, 0.084, 20.134], [2.57, 5.87, 21.488], [2.512, 0.023, 21.468], [4.979, 2.994, 21.392], [4.944, 8.781, 21.523], [7.612, 4.448, 22.65], [7.601, 10.204, 22.686], [7.662, 7.333, 22.728], [7.544, 1.54, 22.64]]}, "structure_relaxed_in_r2scan": {"lattice_angstrom": [[7.693, 0.0, 0.0], [0.0, 11.539, 0.0], [0.016, -0.986, 37.968]], "species": ["Pb", "Pb", "Pb", "Pb", "Pb", "Pb", "Pb", "Pb", "Au", "Au", "Au", "Au", "Au", "Si", "Si", "Si", "Si", "Si", "Si", "Si", "Si", "Si", "Si", "Si", "Si", "Si", "Si", "Si", "Si", "Si", "Si", "Si", "Si", "Si", "Si", "Si", "Si", "Si", "Si", "Si", "Si", "Si", "Si", "Si", "Si", "Si", "Si", "Si", "Si", "Si", "Si", "Si", "Si", "Si", "Si", "Si", "Si", "Si", "Si", "Si", "Si", "Si", "Si", "Si", "Si", "Si", "Si", "Si", "Si", "Si", "Si", "Si", "Si", "Si", "Si", "Si", "Si", "Si", "Si", "Si", "Si", "Si", "Si", "Si", "Si", "Si", "Si", "Si", "Si", "Si", "Si", "Si", "Si", "Si", "Si", "Si", "Si", "Si", "Si", "Si", "Si", "Si", "Si", "Si", "Si", "Si", "Si", "Si", "Si", "Au", "Au", "Au", "Au", "Au", "Pb", "Pb", "Pb", "Pb", "Pb", "Pb", "Pb", "Pb", "Au", "Au", "Au", "Au", "Pb", "Pb", "Pb", "Pb", "Pb", "Pb", "Pb", "Pb", "Au", "Au", "Au", "Au", "Pb", "Pb", "Pb", "Pb", "Pb", "Pb", "Pb", "Pb", "Au", "Au", "Au", "Au"], "cartesian_positions_angstrom": [[2.382, 3.785, -14.422], [5.122, 6.957, -14.317], [4.935, 1.115, -14.28], [2.574, 9.691, -14.114], [6.062, 4.063, -13.049], [1.527, 6.63, -13.009], [6.277, 9.82, -12.94], [1.186, 1.086, -12.892], [3.861, 11.459, -11.761], [4.065, 7.82, -11.654], [3.385, 3.823, -11.603], [0.386, 3.516, -11.18], [7.636, 8.03, -11.118], [3.84, 5.827, -10.302], [3.809, 1.822, -10.286], [0.042, 5.75, -10.259], [3.845, 9.684, -10.152], [7.695, 1.256, -10.123], [7.677, 10.268, -10.077], [5.773, 5.766, -8.937], [5.739, 1.852, -8.912], [1.911, 9.678, -8.831], [1.95, 5.788, -8.877], [1.93, 1.838, -8.848], [5.765, 9.694, -8.801], [5.782, 3.824, -7.567], [5.785, 7.691, -7.535], [1.926, 3.829, -7.538], [1.911, 7.71, -7.51], [5.716, 0.031, -7.416], [1.959, 11.536, -7.401], [3.843, 0.004, -6.051], [3.857, 3.833, -6.165], [3.852, 7.702, -6.154], [-0.01, 0.005, -6.109], [0.001, 3.843, -6.156], [-0.003, 7.691, -6.133], [3.846, 1.923, -4.76], [3.846, 5.77, -4.76], [3.846, 9.616, -4.76], [0.0, 1.923, -4.76], [0.0, 5.77, -4.76], [0.0, 9.616, -4.76], [5.77, 9.616, -3.4], [5.77, 1.923, -3.4], [5.77, 5.77, -3.4], [1.923, 9.616, -3.4], [1.923, 1.923, -3.4], [1.923, 5.77, -3.4], [5.77, 11.539, -2.04], [5.77, 3.846, -2.04], [5.77, 7.693, -2.04], [1.923, 11.539, -2.04], [1.923, 3.846, -2.04], [1.923, 7.693, -2.04], [0.0, 7.693, -0.68], [0.0, 0.0, -0.68], [0.0, 3.846, -0.68], [3.846, 7.693, -0.68], [3.846, 0.0, -0.68], [3.846, 3.846, -0.68], [0.0, 9.616, 0.68], [0.0, 1.923, 0.68], [0.0, 5.77, 0.68], [3.846, 9.616, 0.68], [3.846, 1.923, 0.68], [3.846, 5.77, 0.68], [1.923, 5.77, 2.04], [1.923, 9.616, 2.04], [1.923, 1.923, 2.04], [5.77, 5.77, 2.04], [5.77, 9.616, 2.04], [5.77, 1.923, 2.04], [1.923, 7.693, 3.4], [1.923, 11.539, 3.4], [1.923, 3.846, 3.4], [5.77, 7.693, 3.4], [5.77, 11.539, 3.4], [5.77, 3.846, 3.4], [3.846, 3.846, 4.76], [3.846, 7.693, 4.76], [3.846, 0.0, 4.76], [0.0, 3.846, 4.76], [0.0, 7.693, 4.76], [0.0, 0.0, 4.76], [3.856, 5.754, 6.165], [3.852, 9.623, 6.155], [3.843, 1.926, 6.051], [7.691, 5.764, 6.156], [7.687, 9.614, 6.134], [7.683, 1.927, 6.109], [1.959, 1.912, 7.401], [5.716, 1.946, 7.416], [1.91, 9.624, 7.51], [1.924, 5.741, 7.535], [5.783, 9.606, 7.539], [5.781, 5.738, 7.568], [5.762, 0.071, 8.803], [1.93, 3.752, 8.849], [1.947, 7.697, 8.874], [1.91, 0.052, 8.831], [5.739, 3.766, 8.915], [5.771, 7.677, 8.94], [7.676, 0.641, 10.077], [7.694, 3.17, 10.127], [3.843, 0.054, 10.156], [0.042, 7.659, 10.261], [3.807, 3.737, 10.289], [3.836, 7.73, 10.299], [7.649, 9.942, 11.114], [0.39, 5.425, 11.195], [3.385, 5.734, 11.612], [4.019, 9.724, 11.652], [3.838, 1.832, 11.765], [1.179, 2.981, 12.907], [6.255, 0.17, 12.938], [1.516, 8.49, 12.998], [6.071, 5.991, 13.065], [2.596, 0.013, 14.08], [5.13, 8.855, 14.344], [4.949, 3.017, 14.269], [2.396, 5.66, 14.436], [7.711, 10.207, 15.216], [7.463, 4.432, 15.282], [7.583, 1.541, 15.296], [7.642, 7.325, 15.368], [4.934, 0.174, 16.516], [4.962, 5.893, 16.646], [2.482, 2.907, 16.542], [2.575, 8.777, 16.582], [6.398, 3.019, 17.799], [6.391, 8.811, 17.74], [1.058, 0.075, 17.724], [1.104, 5.847, 17.803], [3.715, 1.5, 19.001], [3.741, 7.343, 19.029], [3.719, 4.389, 18.944], [3.73, 10.21, 18.978], [1.092, 2.968, 20.222], [1.058, 8.694, 20.211], [6.389, 5.911, 20.214], [6.397, 0.114, 20.189], [2.571, 5.866, 21.396], [2.497, 0.016, 21.418], [4.964, 2.999, 21.331], [4.959, 8.818, 21.456], [7.607, 4.429, 22.653], [7.616, 10.191, 22.654], [7.719, 7.312, 22.737], [7.483, 1.522, 22.7]]}}, {"contact_face": "(110)", "contact_strains_percent": [4.1, -5.5], "area_angstrom2": 59.2, "formula": "Au17Pb25Si80", "electron_barrier_eV": 0.57, "hole_barrier_eV": 0.55, "interface_energy_J_per_m2": 0.63, "k_mesh": [6, 4, 1], "largest_force_eV_per_angstrom": 0.055, "relaxation_settled": true, "thickest_mixed_layer_angstrom": 0.0, "contact_atoms": 42, "contact_atoms_over_3.6_angstrom_from_the_semiconductors": 28, "structure_from_the_learned_potential": {"lattice_angstrom": [[3.846, 3.846, 0.0], [-7.693, 7.693, 0.0], [3.118, -4.6, 46.026]], "species": ["Pb", "Pb", "Pb", "Pb", "Pb", "Pb", "Au", "Au", "Au", "Au", "Au", "Si", "Si", "Si", "Si", "Si", "Si", "Si", "Si", "Si", "Si", "Si", "Si", "Si", "Si", "Si", "Si", "Si", "Si", "Si", "Si", "Si", "Si", "Si", "Si", "Si", "Si", "Si", "Si", "Si", "Si", "Si", "Si", "Si", "Si", "Si", "Si", "Si", "Si", "Si", "Si", "Si", "Si", "Si", "Si", "Si", "Si", "Si", "Si", "Si", "Si", "Si", "Si", "Si", "Si", "Si", "Si", "Si", "Si", "Si", "Si", "Si", "Si", "Si", "Si", "Si", "Si", "Si", "Si", "Si", "Si", "Si", "Si", "Si", "Si", "Si", "Si", "Si", "Si", "Si", "Si", "Au", "Au", "Au", "Au", "Pb", "Pb", "Pb", "Pb", "Pb", "Pb", "Pb", "Pb", "Pb", "Au", "Au", "Au", "Au", "Pb", "Pb", "Pb", "Pb", "Pb", "Pb", "Pb", "Pb", "Au", "Au", "Au", "Au", "Pb", "Pb"], "cartesian_positions_angstrom": [[-1.478, 5.148, -17.908], [2.184, 5.252, -17.694], [-3.058, 10.309, -17.607], [-3.915, 7.472, -16.067], [-0.144, 7.754, -15.817], [0.164, 3.462, -15.647], [0.237, 0.408, -15.264], [-2.183, 9.614, -14.416], [-1.918, 5.734, -14.407], [1.732, 5.753, -14.383], [-5.167, 9.672, -14.33], [-5.772, 7.733, -13.009], [-1.931, 7.695, -12.981], [-1.934, 3.828, -12.936], [1.966, 3.862, -12.899], [-3.85, 7.687, -11.611], [0.003, 3.828, -11.582], [-0.017, 7.7, -11.592], [0.042, 0.054, -11.561], [-3.831, 9.626, -10.237], [-0.004, 5.77, -10.228], [-3.852, 5.775, -10.222], [0.012, 1.944, -10.172], [-1.925, 5.77, -8.86], [-1.922, 9.618, -8.855], [1.915, 5.774, -8.847], [-5.744, 9.63, -8.845], [-5.764, 7.697, -7.491], [-1.922, 7.693, -7.492], [-1.927, 3.852, -7.487], [1.928, 3.855, -7.48], [0.006, 0.004, -6.123], [-0.001, 3.846, -6.124], [-0.001, 7.694, -6.123], [-3.843, 7.691, -6.125], [0.0, 1.923, -4.76], [0.0, 5.77, -4.76], [-3.846, 5.77, -4.76], [-3.846, 9.616, -4.76], [-5.77, 5.77, -3.4], [1.923, 1.923, -3.4], [-1.923, 1.923, -3.4], [-1.923, 5.77, -3.4], [-5.77, 7.693, -2.04], [1.923, 3.846, -2.04], [-1.923, 3.846, -2.04], [-1.923, 7.693, -2.04], [0.0, 7.693, -0.68], [-3.846, 7.693, -0.68], [0.0, 0.0, -0.68], [0.0, 3.846, -0.68], [-3.846, 5.77, 0.68], [-3.846, 9.616, 0.68], [0.0, 1.923, 0.68], [0.0, 5.77, 0.68], [-1.923, 1.923, 2.04], [-1.923, 5.77, 2.04], [-1.923, 9.616, 2.04], [-5.77, 9.616, 2.04], [-1.923, 3.846, 3.4], [-1.923, 7.693, 3.4], [-5.77, 7.693, 3.4], [1.923, 3.846, 3.4], [0.0, 0.0, 4.76], [0.0, 3.846, 4.76], [-3.846, 3.846, 4.76], [-3.846, 7.693, 4.76], [-0.002, 1.92, 6.123], [0.0, 5.771, 6.124], [-3.849, 5.768, 6.124], [-3.852, 9.617, 6.122], [-1.929, 9.613, 7.484], [1.923, 5.764, 7.489], [-1.923, 5.769, 7.486], [-5.774, 9.61, 7.487], [-1.915, 3.844, 8.846], [-1.936, 7.693, 8.852], [-5.771, 7.686, 8.852], [1.911, 3.837, 8.853], [-3.844, 3.851, 10.19], [-3.855, 11.522, 10.202], [-3.855, 7.687, 10.229], [-0.005, 3.837, 10.234], [-0.009, 5.795, 11.573], [-3.842, 5.749, 11.586], [-0.016, 1.884, 11.583], [-3.853, 9.619, 11.594], [-1.919, 9.563, 12.948], [-1.945, 1.948, 12.95], [-1.917, 5.796, 12.95], [-5.788, 9.615, 12.95], [1.449, 3.864, 14.341], [-5.466, 7.646, 14.349], [-1.634, 3.88, 14.375], [-1.996, 7.682, 14.457], [-0.096, 1.578, 15.685], [-3.937, 9.772, 15.753], [-3.714, 5.648, 15.981], [0.074, 5.964, 16.051], [-1.156, 3.509, 17.942], [-2.395, 8.287, 18.18], [-5.85, 7.95, 18.094], [-3.334, 5.4, 19.519], [2.257, 3.696, 19.107], [-6.203, 6.376, 20.642], [-0.352, 4.43, 20.668], [-4.29, 8.354, 20.652], [-2.295, 2.488, 20.516], [0.553, 1.55, 21.341], [-1.337, 7.259, 21.481], [-4.425, 6.536, 23.183], [1.362, 4.65, 23.154], [-4.018, 9.989, 23.201], [-2.103, 4.163, 23.19], [-1.325, 7.262, 24.908], [0.589, 1.546, 24.854], [-4.154, 8.218, 25.726], [-2.285, 2.486, 25.832], [-6.062, 6.283, 25.76], [-0.359, 4.375, 25.678], [2.503, 3.506, 26.861], [-3.104, 5.197, 27.09]]}, "structure_relaxed_in_r2scan": {"lattice_angstrom": [[3.846, 3.846, 0.0], [-7.693, 7.693, 0.0], [3.142, -4.61, 46.006]], "species": ["Pb", "Pb", "Pb", "Pb", "Pb", "Pb", "Au", "Au", "Au", "Au", "Au", "Si", "Si", "Si", "Si", "Si", "Si", "Si", "Si", "Si", "Si", "Si", "Si", "Si", "Si", "Si", "Si", "Si", "Si", "Si", "Si", "Si", "Si", "Si", "Si", "Si", "Si", "Si", "Si", "Si", "Si", "Si", "Si", "Si", "Si", "Si", "Si", "Si", "Si", "Si", "Si", "Si", "Si", "Si", "Si", "Si", "Si", "Si", "Si", "Si", "Si", "Si", "Si", "Si", "Si", "Si", "Si", "Si", "Si", "Si", "Si", "Si", "Si", "Si", "Si", "Si", "Si", "Si", "Si", "Si", "Si", "Si", "Si", "Si", "Si", "Si", "Si", "Si", "Si", "Si", "Si", "Au", "Au", "Au", "Au", "Pb", "Pb", "Pb", "Pb", "Pb", "Pb", "Pb", "Pb", "Pb", "Au", "Au", "Au", "Au", "Pb", "Pb", "Pb", "Pb", "Pb", "Pb", "Pb", "Pb", "Au", "Au", "Au", "Au", "Pb", "Pb"], "cartesian_positions_angstrom": [[-1.505, 5.141, -17.916], [2.097, 5.364, -17.698], [-2.996, 10.248, -17.579], [-3.932, 7.431, -16.078], [-0.086, 7.771, -15.805], [0.204, 3.448, -15.657], [0.166, 0.363, -15.371], [-2.224, 9.604, -14.396], [-1.904, 5.754, -14.392], [1.808, 5.765, -14.34], [-5.192, 9.649, -14.31], [-5.758, 7.71, -12.985], [-1.922, 7.699, -12.949], [-1.933, 3.848, -12.911], [1.94, 3.855, -12.884], [-3.846, 7.676, -11.593], [-0.002, 3.829, -11.565], [-0.012, 7.703, -11.576], [0.036, 0.04, -11.57], [-3.833, 9.62, -10.237], [-0.0, 5.77, -10.218], [-3.848, 5.771, -10.203], [0.006, 1.933, -10.176], [-1.921, 5.769, -8.849], [-1.925, 9.617, -8.851], [1.916, 5.771, -8.841], [-5.747, 9.626, -8.848], [-5.764, 7.696, -7.49], [-1.922, 7.694, -7.488], [-1.923, 3.849, -7.483], [1.926, 3.85, -7.48], [0.005, 0.004, -6.123], [0.0, 3.845, -6.122], [0.0, 7.694, -6.122], [-3.844, 7.692, -6.124], [0.0, 1.923, -4.76], [0.0, 5.77, -4.76], [-3.846, 5.77, -4.76], [-3.846, 9.616, -4.76], [-5.77, 5.77, -3.4], [1.923, 1.923, -3.4], [-1.923, 1.923, -3.4], [-1.923, 5.77, -3.4], [-5.77, 7.693, -2.04], [1.923, 3.846, -2.04], [-1.923, 3.846, -2.04], [-1.923, 7.693, -2.04], [0.0, 7.693, -0.68], [-3.846, 7.693, -0.68], [0.0, 0.0, -0.68], [0.0, 3.846, -0.68], [-3.846, 5.77, 0.68], [-3.846, 9.616, 0.68], [0.0, 1.923, 0.68], [0.0, 5.77, 0.68], [-1.923, 1.923, 2.04], [-1.923, 5.77, 2.04], [-1.923, 9.616, 2.04], [-5.77, 9.616, 2.04], [-1.923, 3.846, 3.4], [-1.923, 7.693, 3.4], [-5.77, 7.693, 3.4], [1.923, 3.846, 3.4], [0.0, 0.0, 4.76], [0.0, 3.846, 4.76], [-3.846, 3.846, 4.76], [-3.846, 7.693, 4.76], [0.0, 1.921, 6.123], [0.002, 5.771, 6.123], [-3.846, 5.768, 6.124], [-3.847, 9.617, 6.122], [-1.925, 9.614, 7.484], [1.924, 5.766, 7.487], [-1.921, 5.771, 7.485], [-5.77, 9.611, 7.484], [-1.911, 3.846, 8.844], [-1.928, 7.694, 8.851], [-5.764, 7.688, 8.847], [1.917, 3.839, 8.846], [-3.838, 3.852, 10.191], [-3.847, 11.531, 10.192], [-3.848, 7.688, 10.225], [0.003, 3.84, 10.222], [0.008, 5.787, 11.562], [-3.835, 5.753, 11.584], [-0.008, 1.897, 11.569], [-3.849, 9.626, 11.576], [-1.92, 9.568, 12.922], [-1.93, 1.947, 12.934], [-1.897, 5.788, 12.926], [-5.778, 9.628, 12.916], [1.478, 3.864, 14.318], [-5.538, 7.662, 14.325], [-1.64, 3.879, 14.372], [-1.943, 7.675, 14.418], [-0.066, 1.598, 15.715], [-3.849, 9.724, 15.752], [-3.75, 5.661, 15.965], [0.069, 5.965, 16.07], [-1.219, 3.49, 17.99], [-2.33, 8.242, 18.213], [-5.789, 7.843, 18.036], [-3.338, 5.36, 19.568], [2.201, 3.721, 19.108], [-6.278, 6.459, 20.624], [-0.374, 4.45, 20.682], [-4.333, 8.4, 20.621], [-2.278, 2.472, 20.55], [0.559, 1.6, 21.381], [-1.357, 7.262, 21.508], [-4.453, 6.541, 23.147], [1.359, 4.675, 23.153], [-4.032, 9.975, 23.207], [-2.099, 4.168, 23.214], [-1.324, 7.267, 24.896], [0.583, 1.535, 24.832], [-4.142, 8.186, 25.679], [-2.328, 2.508, 25.865], [-6.076, 6.284, 25.715], [-0.364, 4.353, 25.702], [2.495, 3.508, 26.856], [-3.124, 5.246, 27.08]]}}, {"contact_face": "(001)", "contact_strains_percent": [4.1, 4.0], "area_angstrom2": 59.2, "formula": "Au12Pb18Si72", "electron_barrier_eV": 0.65, "hole_barrier_eV": 0.47, "interface_energy_J_per_m2": 0.63, "k_mesh": [4, 4, 1], "largest_force_eV_per_angstrom": 0.066, "relaxation_settled": true, "thickest_mixed_layer_angstrom": 0.0, "contact_atoms": 30, "contact_atoms_over_3.6_angstrom_from_the_semiconductors": 18, "structure_from_the_learned_potential": {"lattice_angstrom": [[7.693, 0.0, 0.0], [0.0, 7.693, 0.0], [0.298, 1.182, 38.101]], "species": ["Pb", "Pb", "Pb", "Pb", "Au", "Au", "Au", "Au", "Pb", "Pb", "Si", "Si", "Si", "Si", "Si", "Si", "Si", "Si", "Si", "Si", "Si", "Si", "Si", "Si", "Si", "Si", "Si", "Si", "Si", "Si", "Si", "Si", "Si", "Si", "Si", "Si", "Si", "Si", "Si", "Si", "Si", "Si", "Si", "Si", "Si", "Si", "Si", "Si", "Si", "Si", "Si", "Si", "Si", "Si", "Si", "Si", "Si", "Si", "Si", "Si", "Si", "Si", "Si", "Si", "Si", "Si", "Si", "Si", "Si", "Si", "Si", "Si", "Si", "Si", "Si", "Si", "Si", "Si", "Si", "Si", "Si", "Si", "Au", "Au", "Pb", "Pb", "Pb", "Au", "Pb", "Au", "Pb", "Pb", "Pb", "Pb", "Au", "Au", "Pb", "Pb", "Pb", "Pb", "Au", "Au"], "cartesian_positions_angstrom": [[0.782, 6.47, -17.418], [4.676, 5.158, -17.381], [3.708, 1.516, -16.673], [7.535, 2.369, -16.68], [6.024, 0.123, -15.302], [2.168, 3.741, -15.276], [5.364, 3.581, -15.147], [1.508, 0.274, -15.155], [7.58, 5.404, -14.319], [3.739, 6.159, -14.318], [1.968, 3.179, -12.905], [5.814, 0.69, -12.92], [5.745, 3.106, -12.816], [1.9, 0.765, -12.828], [0.02, 3.731, -11.614], [3.867, 0.138, -11.624], [3.844, 3.744, -11.565], [7.691, 0.124, -11.575], [3.855, 5.796, -10.351], [0.006, 5.768, -10.348], [7.693, 1.932, -10.084], [3.849, 1.93, -10.083], [5.774, 5.779, -8.939], [1.931, 5.774, -8.942], [1.924, 1.918, -8.76], [5.77, 1.938, -8.758], [5.775, 7.664, -7.488], [1.927, 3.886, -7.492], [1.922, 7.652, -7.484], [5.771, 3.896, -7.484], [3.846, 3.864, -6.124], [3.849, -0.016, -6.126], [0.004, 3.864, -6.125], [0.001, -0.016, -6.121], [3.846, 5.77, -4.76], [3.846, 1.923, -4.76], [0.0, 5.77, -4.76], [0.0, 1.923, -4.76], [5.77, 1.923, -3.4], [5.77, 5.77, -3.4], [1.923, 1.923, -3.4], [1.923, 5.77, -3.4], [5.77, 3.846, -2.04], [5.77, 7.693, -2.04], [1.923, 3.846, -2.04], [1.923, 7.693, -2.04], [0.0, 0.0, -0.68], [0.0, 3.846, -0.68], [3.846, 0.0, -0.68], [3.846, 3.846, -0.68], [0.0, 1.923, 0.68], [0.0, 5.77, 0.68], [3.846, 1.923, 0.68], [3.846, 5.77, 0.68], [1.923, 5.77, 2.04], [1.923, 1.923, 2.04], [5.77, 5.77, 2.04], [5.77, 1.923, 2.04], [1.923, 7.693, 3.4], [1.923, 3.846, 3.4], [5.77, 7.693, 3.4], [5.77, 3.846, 3.4], [3.846, 3.846, 4.76], [3.846, 0.0, 4.76], [0.0, 3.846, 4.76], [0.0, 0.0, 4.76], [3.849, 5.762, 6.182], [3.857, 1.926, 6.067], [7.688, 5.77, 6.133], [7.678, 1.923, 6.116], [1.956, 1.927, 7.402], [5.729, 1.918, 7.466], [1.881, 5.754, 7.54], [5.81, 5.761, 7.56], [1.898, 0.062, 8.815], [1.884, 3.769, 8.854], [5.766, 0.035, 8.896], [5.788, 3.795, 8.903], [0.012, 0.644, 10.105], [0.011, 3.102, 10.162], [3.79, 0.022, 10.21], [3.82, 3.855, 10.194], [3.381, 5.798, 11.591], [3.944, 1.955, 11.647], [0.326, 6.639, 12.373], [1.157, 2.718, 12.726], [5.461, 4.245, 12.946], [3.024, 0.108, 13.464], [6.001, 1.07, 13.84], [2.376, 5.002, 14.152], [3.456, 2.527, 15.503], [4.723, 6.251, 15.638], [7.461, 3.886, 15.638], [1.121, 7.663, 15.69], [2.27, 5.198, 17.105], [6.178, 1.252, 16.891], [7.219, 6.168, 18.242], [3.515, 0.257, 18.281], [4.831, 3.768, 18.352], [1.053, 2.558, 18.355], [6.194, 1.305, 19.798], [2.333, 5.029, 19.936]]}, "structure_relaxed_in_r2scan": {"lattice_angstrom": [[7.693, 0.0, 0.0], [0.0, 7.693, 0.0], [0.409, 1.286, 38.14]], "species": ["Pb", "Pb", "Pb", "Pb", "Au", "Au", "Au", "Au", "Pb", "Pb", "Si", "Si", "Si", "Si", "Si", "Si", "Si", "Si", "Si", "Si", "Si", "Si", "Si", "Si", "Si", "Si", "Si", "Si", "Si", "Si", "Si", "Si", "Si", "Si", "Si", "Si", "Si", "Si", "Si", "Si", "Si", "Si", "Si", "Si", "Si", "Si", "Si", "Si", "Si", "Si", "Si", "Si", "Si", "Si", "Si", "Si", "Si", "Si", "Si", "Si", "Si", "Si", "Si", "Si", "Si", "Si", "Si", "Si", "Si", "Si", "Si", "Si", "Si", "Si", "Si", "Si", "Si", "Si", "Si", "Si", "Si", "Si", "Au", "Au", "Pb", "Pb", "Pb", "Au", "Pb", "Au", "Pb", "Pb", "Pb", "Pb", "Au", "Au", "Pb", "Pb", "Pb", "Pb", "Au", "Au"], "cartesian_positions_angstrom": [[0.892, 6.309, -17.448], [4.527, 5.252, -17.369], [3.733, 1.586, -16.656], [7.579, 2.265, -16.524], [5.923, 0.094, -15.296], [2.112, 3.774, -15.296], [5.399, 3.639, -15.194], [1.616, 0.171, -15.188], [7.562, 5.471, -14.355], [3.758, 6.066, -14.263], [1.95, 3.181, -12.92], [5.797, 0.694, -12.922], [5.741, 3.11, -12.85], [1.908, 0.758, -12.855], [0.007, 3.741, -11.629], [3.86, 0.129, -11.617], [3.838, 3.766, -11.591], [7.691, 0.103, -11.603], [3.848, 5.795, -10.338], [0.004, 5.765, -10.348], [7.692, 1.926, -10.116], [3.845, 1.94, -10.107], [5.774, 5.781, -8.942], [1.923, 5.773, -8.94], [1.92, 1.919, -8.779], [5.77, 1.939, -8.78], [5.772, 7.668, -7.498], [1.925, 3.882, -7.497], [1.921, 7.656, -7.492], [5.771, 3.894, -7.493], [3.847, 3.863, -6.127], [3.848, -0.015, -6.129], [0.002, 3.864, -6.128], [-0.001, -0.014, -6.126], [3.846, 5.77, -4.76], [3.846, 1.923, -4.76], [0.0, 5.77, -4.76], [0.0, 1.923, -4.76], [5.77, 1.923, -3.4], [5.77, 5.77, -3.4], [1.923, 1.923, -3.4], [1.923, 5.77, -3.4], [5.77, 3.846, -2.04], [5.77, 7.693, -2.04], [1.923, 3.846, -2.04], [1.923, 7.693, -2.04], [0.0, 0.0, -0.68], [0.0, 3.846, -0.68], [3.846, 0.0, -0.68], [3.846, 3.846, -0.68], [0.0, 1.923, 0.68], [0.0, 5.77, 0.68], [3.846, 1.923, 0.68], [3.846, 5.77, 0.68], [1.923, 5.77, 2.04], [1.923, 1.923, 2.04], [5.77, 5.77, 2.04], [5.77, 1.923, 2.04], [1.923, 7.693, 3.4], [1.923, 3.846, 3.4], [5.77, 7.693, 3.4], [5.77, 3.846, 3.4], [3.846, 3.846, 4.76], [3.846, 0.0, 4.76], [0.0, 3.846, 4.76], [0.0, 0.0, 4.76], [3.834, 5.762, 6.185], [3.849, 1.924, 6.071], [7.685, 5.766, 6.127], [7.678, 1.92, 6.127], [1.955, 1.924, 7.423], [5.721, 1.896, 7.463], [1.867, 5.757, 7.549], [5.8, 5.762, 7.54], [1.881, 0.053, 8.838], [1.842, 3.774, 8.874], [5.756, 0.015, 8.895], [5.76, 3.79, 8.86], [-0.006, 0.653, 10.123], [-0.054, 3.101, 10.165], [3.788, -0.026, 10.212], [3.806, 3.819, 10.174], [3.437, 5.718, 11.608], [4.039, 1.907, 11.615], [0.147, 6.724, 12.456], [1.245, 2.659, 12.695], [5.735, 4.044, 12.699], [3.031, 0.061, 13.4], [5.946, 1.04, 14.119], [2.199, 5.04, 14.1], [3.453, 2.685, 15.5], [4.696, 5.978, 15.408], [7.475, 3.894, 15.594], [1.176, 7.792, 15.622], [2.239, 5.342, 17.108], [6.193, 1.458, 17.133], [7.223, 6.393, 18.175], [3.593, 0.342, 18.148], [4.822, 3.988, 18.344], [1.122, 2.654, 18.417], [6.395, 1.349, 19.986], [2.358, 5.003, 19.915]]}}], "notes_on_the_results": {"notes": ["the search could add or remove atoms at the chemical potentials given, as if from a reservoir, and the interface energy includes what that gained; had the two crystals been their only source, with pure elements left over, the same cells would give 0.69 J/m², or less if those elements reacted in turn"]}, "run_times": ["structure search with the learned potential PET-MAD, 3 runs (102 to 150 atoms): 489 to 613 s each on 16 vCPUs (AMD EPYC, Intel Xeon).", "r²SCAN relaxation in our DFT code, 3 runs (102 to 150 atoms): 105 to 145 s each on 16 vCPUs (AMD EPYC).", "r²SCAN single point in our DFT code (150 atoms): 350 s on 16 vCPUs (AMD EPYC).", "r²SCAN single point in our DFT code, 2 runs (102 to 122 atoms): 110 to 289 s each on 16 vCPUs (AMD EPYC)."]}